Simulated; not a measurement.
{"formula": "NiCuSn", "space_group": "P4_2/mmc", "property": "plasma frequency and Fermi velocity", "method": {"name": "r²SCAN", "program": "The DFT code and BoltzTraP2 26.3.1", "known_error": "In our tests on 28 metals, its plasma frequencies missed the measured ones by 13% in the median and were mostly too high, most of all in the magnets Fe and FeSn, at 1.7 and 2.6 times the measured."}, "notes": ["BoltzTraP2 interpolated the bands from 468 irreducible k-points. The sums over the Fermi surface are at 300 K, without spin–orbit coupling. The plasma frequency is Drude's, unscreened. All electrons are taken to have one mean free path λ, which isn't calculated. Correlations that make electrons heavier are left out."], "structure": {"cell": {"a": 4.246, "c": 5.374}, "sites": [["Ni", "2e", 0, 0, 0.25], ["Cu", "2c", 0, 0.5, 0], ["Sn", "2d", 0, 0.5, 0.5]], "relaxed_in": "r²SCAN", "starting_structure": "a calculated one from the Alexandria database"}, "values": {"plasma_frequency_eV": 6.02, "rms_fermi_velocity_1e5_m_per_s": 7.55, "resistivity_times_mean_free_path_1e-16_ohm_m2": 10.6, "lowest_plasma_frequency_eV": 4.98, "highest_plasma_frequency_eV": 6.48, "resistivity_times_mean_free_path_along_best_axis_1e-16_ohm_m2": 9.35, "resistivity_times_mean_free_path_along_worst_axis_1e-16_ohm_m2": 14.5}, "ground_state": {"method": "r²SCAN", "program": "dft", "energy_above_hull_meV_per_atom": 92, "magnetic_order": "none"}, "notes_on_the_results": {"notes": ["The plasma frequency is 6.48 eV in the ab plane and 4.98 along c, with a root mean square of 6.02. On their own k-mesh, these sums have 0.39 states per eV and atom at the Fermi level.", "The resistivity times λ is 9.35 × 10⁻¹⁶ Ω m² in the ab plane and 14.5 along c, with a harmonic mean of 10.6."]}, "run_times": {"this_property": ["r²SCAN single point with band energies, 4 runs (6 atoms, 490 k-points): from 13 s (bands at 90 k-points) to 24 s (bands at 320 k-points) on 4 vCPUs, summing to 66 s.", "r²SCAN single point with band energies (6 atoms, 490 k-points, bands at 468 k-points): 8 s on 16 vCPUs (Intel Xeon).", "BoltzTraP2, band interpolation and Boltzmann transport, 3 runs (6 atoms, 6 bands): from 11 s (90 irreducible k-points) to 12 s (205 irreducible k-points) on 4 vCPUs (Intel Xeon), summing to 34 s.", "Together these used 8.8 vCPU-minutes."]}}